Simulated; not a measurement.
{"material": "amorphous Hf₀.₉Al₀.₁O₁.₁₉N₀.₅₁ on monolayer MoS₂", "family": "amorphous insulators on monolayer channels", "design": {"channel": "MoS2", "host": "Hf", "guest": "Al", "share": 0.1, "nitrogen": 0.3}, "what": "one cell of amorphous Hf₀.₉Al₀.₁O₁.₁₉N₀.₅₁", "formula": "Al4Hf35N20O46", "method": "Quenched from the melt with the learned potential PET-MAD, which also gave the vibrations, and relaxed with its cell in r²SCAN (our DFT code). The gap with vibrations is from one snapshot, so its difference from the gap at rest is noisy. A gap is at Γ. It passes over one filled level for every 20 anions, and up to as many empty ones that are spread over fewer than ten atoms. The optical permittivity is from r²SCAN in VASP.", "check_against_measurements": {"summary": "This method failed its check, against 20 barriers for holes by photoemission on MoS₂ and WS₂ of one or more layers. A change of insulator was 1.31 eV off (root mean square), where 0.5 was allowed and predicting no change gives 1.28. The values were 1.0 eV off, and the worst, one each of TiO₂ and ZnO, 2.5 eV. Three changes of channel on silica were 0.95 eV off, against 0.57. Six conduction edges by internal photoemission were from 0.4 eV too low to 1.4 eV too high. These figures are from before hydrogen was tethered to the anions in the melt. The channel's gap, which the barrier for electrons subtracts, is unchecked, as are the density, the permittivity and the bonds.", "properties": {}}, "caveats": ["By our own rule, a cell is partly crystallised if its cations' strongest Bragg peak is over half a perfect crystal's. Glassy ones have 0.15 to 0.4 of it, and some lie between.", "The hybrid's gaps of these glasses can miss those of real films by about 2 eV either way. Silica's is 9.9 eV against a measured 8.9 (Afanas'ev and Stesmans, 2000)."], "quench_ps": 13.8, "partly_crystallised": false, "density_g_cm3": 9.075, "optical_permittivity_zz": 5.043, "gap_ev": {"r2scan": 3.381, "hse06": 4.242, "dielectric_dependent_pbe0": 4.572, "dielectric_dependent_pbe0_with_vibrations": 4.315}, "cations": {"Al": {"anions_around": 4.0, "median_bond_angstrom": 1.771}, "Hf": {"anions_around": 6.114, "median_bond_angstrom": 2.134}}, "largest_force_left_ev_angstrom": 0.018, "structure_from_learned_potential": {"lattice_angstrom": [[11.072, 0.0, 0.0], [0.0, 11.072, 0.0], [0.0, 0.0, 11.072]], "sites_fractional": [["Hf", 0.0808, 0.9396, 0.9208], ["N", 0.1809, 0.1684, 0.502], ["Hf", 0.1223, 0.7844, 0.4598], ["Hf", 0.5752, 0.6419, 0.7792], ["Al", 0.8299, 0.9787, 0.9422], ["Hf", 0.1162, 0.273, 0.8361], ["O", 0.8841, 0.5726, 0.0009], ["Hf", 0.2612, 0.5401, 0.4346], ["Hf", 0.8301, 0.7207, 0.8905], ["O", 0.068, 0.4576, 0.8606], ["Hf", 0.5158, 0.7294, 0.2544], ["O", 0.9018, 0.342, 0.4191], ["N", 0.2077, 0.6567, 0.5791], ["O", 0.6611, 0.8356, 0.2545], ["O", 0.771, 0.1206, 0.9009], ["O", 0.3885, 0.0292, 0.9618], ["O", 0.5107, 0.9942, 0.5213], ["Hf", 0.3281, 0.2857, 0.5878], ["N", 0.0195, 0.1839, 0.6937], ["N", 0.6451, 0.519, 0.6454], ["O", 0.4112, 0.5437, 0.3192], ["Hf", 0.9587, 0.5119, 0.331], ["N", 0.1394, 0.1137, 0.9533], ["Al", 0.3327, 0.4737, 0.879], ["Hf", 0.2884, 0.8992, 0.2104], ["O", 0.6425, 0.364, 0.4415], ["Hf", 0.4596, 0.443, 0.1705], ["O", 0.1447, 0.6175, 0.0734], ["O", 0.7117, 0.7741, 0.7402], ["N", 0.501, 0.2367, 0.6589], ["O", 0.2639, 0.8997, 0.5617], ["N", 0.8133, 0.1777, 0.157], ["Hf", 0.6234, 0.9045, 0.6405], ["N", 0.0232, 0.9448, 0.5279], ["Hf", 0.0217, 0.4678, 0.0395], ["N", 0.6823, 0.1318, 0.3583], ["Hf", 0.5562, 0.5194, 0.4832], ["Hf", 0.2361, 0.2137, 0.3183], ["Hf", 0.7187, 0.4997, 0.0602], ["O", 0.2755, 0.1542, 0.7305], ["O", 0.9839, 0.2968, 0.9819], ["O", 0.6065, 0.0398, 0.0883], ["Hf", 0.3013, 0.6972, 0.9952], ["Hf", 0.0012, 0.1637, 0.1098], ["O", 0.5525, 0.9728, 0.7968], ["Hf", 0.8969, 0.8448, 0.6337], ["O", 0.0487, 0.1211, 0.2933], ["N", 0.7598, 0.2894, 0.6769], ["Hf", 0.7317, 0.0191, 0.2334], ["O", 0.1228, 0.6264, 0.347], ["O", 0.907, 0.6742, 0.244], ["O", 0.9707, 0.7884, 0.9958], ["O", 0.3081, 0.0731, 0.2106], ["Hf", 0.6055, 0.3525, 0.7738], ["Hf", 0.5555, 0.1796, 0.4815], ["O", 0.715, 0.3682, 0.9294], ["N", 0.3715, 0.8108, 0.3506], ["N", 0.1808, 0.3826, 0.6685], ["O", 0.0586, 0.4371, 0.2082], ["O", 0.363, 0.2983, 0.1806], ["Hf", 0.8437, 0.1386, 0.7347], ["O", 0.4708, 0.4831, 0.8035], ["O", 0.9513, 0.6921, 0.7433], ["N", 0.6186, 0.3484, 0.1556], ["Hf", 0.0571, 0.3055, 0.5502], ["Hf", 0.0958, 0.557, 0.7119], ["N", 0.4265, 0.8048, 0.1031], ["O", 0.4369, 0.7605, 0.8601], ["O", 0.9444, 0.0005, 0.0519], ["O", 0.5908, 0.5877, 0.1628], ["O", 0.175, 0.3852, 0.4112], ["Hf", 0.3004, 0.7629, 0.7123], ["N", 0.2489, 0.6192, 0.8278], ["Hf", 0.0454, 0.748, 0.1543], ["Al", 0.0064, 0.9839, 0.3581], ["O", 0.8342, 0.4478, 0.2003], ["Hf", 0.6593, 0.2159, 0.0257], ["N", 0.6734, 0.6188, 0.9195], ["Hf", 0.1469, 0.0437, 0.6297], ["O", 0.7622, 0.0183, 0.6346], ["N", 0.3982, 0.2311, 0.4208], ["O", 0.9687, 0.4741, 0.5989], ["Hf", 0.7517, 0.2965, 0.2855], ["O", 0.7467, 0.8301, 0.5236], ["O", 0.3943, 0.4676, 0.5452], ["Hf", 0.4438, 0.1206, 0.799], ["O", 0.4676, 0.7804, 0.6189], ["O", 0.1931, 0.893, 0.7813], ["O", 0.7928, 0.5588, 0.4215], ["N", 0.5118, 0.2394, 0.9124], ["Hf", 0.5293, 0.9081, 0.9808], ["O", 0.2721, 0.3314, 0.9229], ["N", 0.9262, 0.9438, 0.8057], ["Al", 0.4061, 0.8766, 0.4932], ["O", 0.1926, 0.8451, 0.0508], ["O", 0.9518, 0.7281, 0.4893], ["Hf", 0.2992, 0.182, 0.0434], ["O", 0.1611, 0.244, 0.1472], ["O", 0.5985, 0.6793, 0.4134], ["N", 0.1158, 0.8688, 0.2878], ["Hf", 0.7829, 0.7417, 0.3738], ["O", 0.3777, 0.531, 0.0284], ["O", 0.7236, 0.8647, 0.9694], ["Hf", 0.795, 0.4295, 0.5649], ["O", 0.8673, 0.922, 0.3119]]}, "structure_after_r2scan": {"lattice_angstrom": [[11.018, -0.08, -0.025], [-0.08, 11.152, 0.041], [-0.025, 0.041, 10.977]], "sites_fractional": [["Hf", 0.0765, 0.9407, 0.9192], ["N", 0.1795, 0.169, 0.5006], ["Hf", 0.134, 0.7853, 0.4545], ["Hf", 0.5711, 0.6432, 0.774], ["Al", 0.8212, 0.979, 0.934], ["Hf", 0.1073, 0.2768, 0.8414], ["O", 0.8849, 0.5807, 0.0053], ["Hf", 0.2681, 0.5429, 0.4369], ["Hf", 0.8252, 0.7197, 0.8881], ["O", 0.0606, 0.4593, 0.8678], ["Hf", 0.5119, 0.725, 0.2574], ["O", 0.9018, 0.341, 0.42], ["N", 0.2115, 0.6576, 0.5821], ["O", 0.6563, 0.8364, 0.2564], ["O", 0.7652, 0.1217, 0.8943], ["O", 0.3874, 0.0269, 0.9623], ["O", 0.5116, 0.9853, 0.5112], ["Hf", 0.3342, 0.2872, 0.5862], ["N", 0.0182, 0.1795, 0.6909], ["N", 0.6463, 0.5183, 0.6456], ["O", 0.4183, 0.5429, 0.3194], ["Hf", 0.9609, 0.522, 0.3443], ["N", 0.1379, 0.1135, 0.9534], ["Al", 0.3298, 0.4726, 0.8792], ["Hf", 0.2864, 0.8973, 0.2068], ["O", 0.6529, 0.3584, 0.4501], ["Hf", 0.4617, 0.4412, 0.1706], ["O", 0.1398, 0.6182, 0.0753], ["O", 0.7099, 0.77, 0.734], ["N", 0.5079, 0.2423, 0.6642], ["O", 0.2666, 0.9008, 0.5618], ["N", 0.8148, 0.1769, 0.1568], ["Hf", 0.6258, 0.9088, 0.6385], ["N", 0.0285, 0.9371, 0.5249], ["Hf", 0.0122, 0.4637, 0.0556], ["N", 0.6817, 0.1341, 0.3532], ["Hf", 0.5655, 0.5161, 0.4788], ["Hf", 0.2415, 0.2117, 0.3195], ["Hf", 0.7202, 0.5019, 0.0618], ["O", 0.2837, 0.1471, 0.7246], ["O", 0.9817, 0.2957, 0.989], ["O", 0.6067, 0.0389, 0.0871], ["Hf", 0.2976, 0.6925, 0.9977], ["Hf", 0.0028, 0.1592, 0.1112], ["O", 0.5519, 0.9712, 0.7965], ["Hf", 0.9093, 0.8277, 0.6322], ["O", 0.0496, 0.1164, 0.2931], ["N", 0.7754, 0.3079, 0.6951], ["Hf", 0.7308, 0.0194, 0.2315], ["O", 0.1276, 0.626, 0.3504], ["O", 0.9021, 0.6753, 0.2461], ["O", 0.9665, 0.7938, 0.9908], ["O", 0.307, 0.0696, 0.212], ["Hf", 0.6076, 0.3613, 0.7777], ["Hf", 0.5667, 0.1695, 0.4903], ["O", 0.7169, 0.3685, 0.935], ["N", 0.358, 0.7995, 0.3527], ["N", 0.1759, 0.3798, 0.6749], ["O", 0.0655, 0.4449, 0.2245], ["O", 0.37, 0.2939, 0.1826], ["Hf", 0.8345, 0.1422, 0.7257], ["O", 0.4682, 0.484, 0.8034], ["O", 0.9492, 0.6801, 0.7434], ["N", 0.623, 0.3516, 0.1599], ["Hf", 0.0588, 0.3028, 0.5482], ["Hf", 0.0977, 0.5504, 0.7139], ["N", 0.4234, 0.8012, 0.1056], ["O", 0.4341, 0.7605, 0.8637], ["O", 0.9376, 0.0027, 0.043], ["O", 0.5929, 0.5895, 0.1644], ["O", 0.1953, 0.3819, 0.4188], ["Hf", 0.2981, 0.7651, 0.7151], ["N", 0.2487, 0.6172, 0.8277], ["Hf", 0.0384, 0.7468, 0.1491], ["Al", 0.0071, 0.9784, 0.3562], ["O", 0.8488, 0.4445, 0.1909], ["Hf", 0.6592, 0.2177, 0.0283], ["N", 0.6715, 0.6138, 0.9149], ["Hf", 0.1466, 0.0448, 0.6292], ["O", 0.711, 0.0672, 0.6184], ["N", 0.4049, 0.2233, 0.4279], ["O", 0.9822, 0.4861, 0.5687], ["Hf", 0.7578, 0.2959, 0.2877], ["O", 0.7616, 0.8497, 0.5259], ["O", 0.4016, 0.4683, 0.5464], ["Hf", 0.4487, 0.1216, 0.7991], ["O", 0.4675, 0.7818, 0.6236], ["O", 0.1809, 0.8905, 0.777], ["O", 0.7814, 0.5589, 0.4173], ["N", 0.5053, 0.2409, 0.9215], ["Hf", 0.526, 0.9062, 0.9804], ["O", 0.269, 0.33, 0.9206], ["N", 0.9111, 0.941, 0.7935], ["Al", 0.4061, 0.8684, 0.4927], ["O", 0.1898, 0.8447, 0.0453], ["O", 0.9547, 0.7212, 0.4804], ["Hf", 0.3029, 0.1825, 0.0415], ["O", 0.1642, 0.2463, 0.1473], ["O", 0.5971, 0.687, 0.4229], ["N", 0.1127, 0.867, 0.2801], ["Hf", 0.7813, 0.7477, 0.3752], ["O", 0.3746, 0.5278, 0.0304], ["O", 0.718, 0.8627, 0.9666], ["Hf", 0.8008, 0.4338, 0.5677], ["O", 0.8662, 0.9203, 0.3084]]}, "run_times": ["r²SCAN and HSE06 on the channel in our DFT code, 2 runs (3 to 12 atoms): 8 to 30 s each on 16 vCPUs (AMD EPYC, Intel Xeon).", "melt, quench and vibrations of the glass with PET-MAD, 6 runs (105 atoms): 884 to 3,028 s each on 4 vCPUs (AMD EPYC, Intel Xeon).", "r²SCAN relaxation of the glass in our DFT code, 6 runs (105 atoms): 165 to 512 s each on 16 vCPUs (AMD EPYC, Intel Xeon).", "levels of the glass in our DFT code, once with HSE06 and twice with dielectric-dependent PBE0, 6 runs (105 atoms): 536 to 952 s each on 16 vCPUs (AMD EPYC, Intel Xeon).", "melt and quench of the film with PET-MAD, 16 runs (122 atoms): 1,009 to 1,799 s each on 4 vCPUs (AMD EPYC, Intel Xeon).", "relaxation of the sheet on the film with PET-MAD and D3, 16 runs (158 atoms): 444 to 797 s each on 4 vCPUs (AMD EPYC).", "r²SCAN+rVV10 relaxation of the stack in our DFT code, 16 runs (158 atoms): 113 to 190 s each on 16 vCPUs (AMD EPYC, Intel Xeon)."]}